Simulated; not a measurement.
{"title": "PH₂C(CH₃)₃(g) → PH₂* + C(CH₃)₃*, at whichever two nearby dimer atoms give the lowest path (bare Si and bare Si) on Si(001)-2×1", "sort": "dissociative adsorption", "process": "epitaxy on Si from the vapour, or its doping, pretreatment or contamination", "equation": "PH₂C(CH₃)₃(g) → PH₂* + C(CH₃)₃*", "surface": "Si(001)-2×1: rows of dimers, eight to a cell. It is clean. The site is whichever two nearby dimer atoms give the lowest path (Si and Si), which are bare. In the equation, * marks a group on the surface.", "molecules": ["tert-butylphosphine"], "series": [{"series": "dissociative adsorption, as the reaction changes (crystal: Si; face: (001)-2×1; cover of the other sites: none; at whichever two nearby dimer atoms give the lowest path (bare Si and bare Si))", "what_changes": "the reaction", "here": "PH₂C(CH₃)₃(g) → PH₂* + C(CH₃)₃*"}, {"series": "dissociative adsorption, as the crystal changes (reaction: PH₂C(CH₃)₃(g) → PH₂* + C(CH₃)₃*; face: (001)-2×1; cover of the other sites: none; site: whichever two nearby dimer atoms give the lowest path)", "what_changes": "the crystal", "here": "Si, at whichever two nearby dimer atoms give the lowest path (bare Si and bare Si)"}], "method": {"slab": "The slab has 7 atomic layers, and was built at the bulk's r²SCAN+rVV10 lattice constants. Its lowest two layers are held, as is the underside's ending of H. The top's reconstruction and cover were chosen, and weren't tested against others. For this record DFT relaxed all but the 64 held atoms of the slab's 144 (Si₁₁₂H₃₂), in a periodic cell of 15.37 by 15.37 Å at 90° (2.36 nm²) that is 27.5 Å high.", "dft": "Plane-wave PAW DFT in our DFT code, with a cutoff of 510 eV (around which the plane waves fade out), the single k-point (0.25, 0.25), Gaussian smearing of 0.02 eV and a dipole correction. Each gas is one molecule in a box, at the same cutoff. Structures were converged on r²SCAN+rVV10's own forces, to 0.03 eV/Å unless a doubt says otherwise, by our optimiser, in which a learned potential only chooses the next point. Each energy is then a single point with a search for lower electronic states, magnetic ones included. The values in HSE06-D3(BJ), rev-vdW-DF2 and RPBE are such single points on r²SCAN+rVV10's structures, and not those methods' own minima or saddles. RPBE has no dispersion term, so can put a state that dispersion binds, as it does a large adsorbed molecule, far too high.", "search": "Paths were searched with the potential PET-MAD (PET-MAD-S 1.6, learned from r²SCAN without spin), with D3(BJ) added. From 10 choices of reacting atoms it relaxed 336 poses with the bonds half made, tried to climb from 54 of them to saddles, and drove the bonds from 30 other starts, and found 3 paths, repeats included. The choices were of these sorts: the two halves go to the two atoms of one dimer; the two halves go to neighbouring atoms of two dimers in one row; the two halves go to facing atoms of two dimer rows; the two halves go to opposite ends of two neighbouring dimers. One of the lowest paths was then tried in DFT. A path, or another reaction altogether, may exist.", "warnings": "The optimiser's points go through the program's interface for dynamics, which can warn of a trajectory's energy whenever the search jumps to an unrelated structure. A real change of electronic state at a given structure shows against its single point, and is then listed as a doubt."}, "known_errors": ["This sort of step missed our check against measurements. Against 3 measured activation energies of hydrides' and HCl's sticking on Si(001) and Ge(001), with zero-point terms added and the lowest of our mechanisms for each, r²SCAN+rVV10 was off by 0.33 eV on average (98% of their mean size), and too low in each. On the same structures the error was 0.26 eV (77%) in HSE06-D3(BJ), 0.21 eV (62%) in rev-vdW-DF2, 0.19 eV (57%) in RPBE. An apparent activation energy of sticking is only a rough measure of the saddle's energy from the gas.", "In 94 random steps of this kind, a second search with two to four times the tries found a path more than 0.1 eV lower, or one with no barrier, in 6, where barriers averaged 1.0 eV. Six slower ones hadn't ended, and neither search can find a mechanism that wasn't among its routes.", "On our structures, mostly of non-metals, VASP's single points repeated 133 of r²SCAN+rVV10's barriers to 0.008 eV on average (1% of their mean size), and 159 reaction energies to 0.012 eV (1%). A finer k-mesh moved such values by under 0.01 eV on average (under 1%), and by 0.17 eV at most.", "Energies are electronic ones, extrapolated to no smearing, with no zero-point, thermal or entropy terms and no spin–orbit coupling. They hold for this slab and coverage, and the slab's size wasn't varied for this case."], "reacting_bonds": {"where_the_product's_search_began": "the two halves go to the two atoms of one dimer", "bonds_to_form": ["P145–Si11", "C146–Si12"], "bonds_to_break": ["P145–C146"]}, "outcome": "No path for this step was found, so the barrier is unknown. One search ended thus: “It reacted in another way first.” The product is the lowest that a separate search with the potential found, relaxed by DFT.", "values": [{"quantity": "barrier", "definition": "No path was found.", "eV": null}, {"quantity": "adsorption energy", "definition": "The energy of the adsorbed complex less that of the reactants apart. It's negative where the gas binds. In that state Si11–P145 formed already, though none of the step's bonds has parted. Only places near the reacting sites were searched.", "eV": {"r²SCAN+rVV10": -1.95, "HSE06-D3(BJ)": -2.14, "rev-vdW-DF2": -1.74, "RPBE": -0.77}, "agreement": "The slab's 3 methods with dispersion agree on the sign, and span 0.40 eV, or 21% of r²SCAN+rVV10's value. RPBE, without dispersion, has the same sign as r²SCAN+rVV10."}, {"quantity": "reaction energy", "definition": "The energy of the surface after the step less that of the reactants apart. It's negative where the step releases energy. The surface after is the lowest of 2 relaxed forms.", "eV": {"r²SCAN+rVV10": -2.82, "HSE06-D3(BJ)": -2.97, "rev-vdW-DF2": -2.58, "RPBE": -1.59}, "agreement": "The slab's 3 methods with dispersion agree on the sign, and span 0.39 eV, or 14% of r²SCAN+rVV10's value. RPBE, without dispersion, has the same sign as r²SCAN+rVV10."}], "notes": ["HSE06-D3(BJ)'s values are less sure, since the program warned of the surface before the step, the adsorbed complex and the surface after the step (dispersion reference change)."], "states": {"about": "All of these are r²SCAN+rVV10's, unless a key names another method. An atom's number is its place in the cell, and a bonded neighbour is any atom within about 1.3 times the sum of the covalent radii, which at a saddle can be a mere contact. Energies count from the surface before the step, with any arriving gas far away. Stiff vibrations are the harmonic ones above 1300 cm⁻¹, of the atoms around the reacting bonds alone. Bader's charges are left out where their basins were doubtful, and on a slab with covalent bonds between like atoms, where their signs can mislead. Löwdin's are on another scale, and are too positive by the electrons that their orbitals miss, as their mean shows. A slab's gap and edges are those of the whole thin slab at its k-points, surface states and underside included, so they aren't the material's own. Those points omit Γ, so they can overstate even the slab's gap, and serve only to compare states. Where a molecule has no bound empty level, its LUMO is a state of its box. The dipole is the whole cell's, and is positive where its positive end is on top.", "in_order": [{"state": "the surface before the step", "is": "a minimum", "bonded_neighbours_Å": {"Si11": "Si12 2.34, Si23 2.39, Si27 2.39", "Si12": "Si24 2.33, Si28 2.33, Si11 2.34"}, "loewdin_charges_e": {"Si11": -0.12, "Si12": 0.24, "mean of all atoms": 0.04}, "gap_eV": {"r²SCAN+rVV10": 0.58, "HSE06-D3(BJ)": 0.96}, "band_edges_from_the_vacuum_eV": {"r²SCAN+rVV10": {"highest_filled": -5.34, "lowest_empty": -4.76}, "HSE06-D3(BJ)": {"highest_filled": -5.51, "lowest_empty": -4.55}}, "dipole_e_Å": -0.33}, {"state": "the arriving gas", "is": "a molecule of PC₄H₁₁", "lengths_Å": {"P145–C146": 1.88}, "stiff_vibrations_per_cm": [2367, 2375], "bonded_neighbours_Å": {"P145": "H160 1.42, H159 1.42, C146 1.88", "C146": "C151 1.53, C155 1.53, C147 1.53, P145 1.88"}, "loewdin_charges_e": {"P145": 0.2, "C146": -0.04, "mean of all atoms": 0.03}, "homo_lumo_gap_eV": {"r²SCAN+rVV10": 5.8, "HSE06-D3(BJ)": 6.06}}, {"state": "the adsorbed complex", "is": "a minimum off the path, the lowest that was found with the gas whole, which may lie at another site", "energy_eV": -1.95, "lengths_Å": {"P145–C146": 1.85, "P145–Si11": 2.29, "P145–Si12": 3.43}, "stiff_vibrations_per_cm": [2444, 2461], "bonded_neighbours_Å": {"Si11": "P145 2.29, Si23 2.37, Si27 2.37, Si12 2.43", "Si12": "Si24 2.39, Si28 2.39, Si11 2.43", "P145": "H159 1.41, H160 1.41, C146 1.85, Si11 2.29", "C146": "C151 1.53, C147 1.53, C155 1.53, P145 1.85"}, "loewdin_charges_e": {"Si11": 0.09, "Si12": -0.21, "P145": 0.61, "C146": -0.06, "mean of all atoms": 0.04}, "gap_eV": {"r²SCAN+rVV10": 0.62, "HSE06-D3(BJ)": 1.0}, "dipole_e_Å": 0.51}, {"state": "the surface after the step", "is": "a minimum", "energy_eV": -2.82, "lengths_Å": {"P145–Si11": 2.27, "C146–Si12": 1.92, "P145–C146": 4.49}, "stiff_vibrations_per_cm": [2381, 2393], "bonded_neighbours_Å": {"Si11": "P145 2.27, Si23 2.36, Si27 2.36, Si12 2.42", "Si12": "C146 1.92, Si28 2.38, Si24 2.38, Si11 2.42", "P145": "H160 1.42, H159 1.42, Si11 2.27", "C146": "C155 1.53, C151 1.53, C147 1.53, Si12 1.92"}, "loewdin_charges_e": {"Si11": 0.11, "Si12": 0.33, "P145": 0.0, "C146": -0.11, "mean of all atoms": 0.04}, "gap_eV": {"r²SCAN+rVV10": 0.66, "HSE06-D3(BJ)": 1.04}, "band_edges_from_the_vacuum_eV": {"r²SCAN+rVV10": {"highest_filled": -5.1, "lowest_empty": -4.44}, "HSE06-D3(BJ)": {"highest_filled": -5.28, "lowest_empty": -4.24}}, "dipole_e_Å": 0.02}]}, "structures": {"about": "Positions in Å of the reacting groups and the atoms that hold them, with the vacuum along +z. The slab is periodic in its plane, so two bonded atoms may be printed a cell apart. The minima and saddles are r²SCAN+rVV10's.", "the surface before the step": "Si11 8.31 7.69 15.26; Si12 10.54 7.69 14.54; Si23 7.79 5.88 13.80; Si24 11.43 5.66 13.81; Si27 7.79 9.50 13.80; Si28 11.42 9.71 13.80", "the surface after the step": "Si11 8.26 7.69 14.95; Si12 10.68 7.69 15.08; Si23 7.80 5.71 13.76; Si24 11.41 5.83 13.78; Si27 7.80 9.67 13.76; Si28 11.41 9.54 13.78; P145 6.90 7.68 16.76; C146 11.39 7.69 16.87; C147 10.92 8.96 17.59; H148 11.31 8.96 18.61; H149 11.29 9.86 17.10; H150 9.84 9.02 17.64; C151 10.90 6.45 17.61; H152 11.30 6.45 18.63; H153 9.81 6.41 17.67; H154 11.24 5.53 17.13; C155 12.92 7.68 16.80; H156 13.35 7.69 17.81; H157 13.29 6.78 16.29; H158 13.31 8.55 16.27; H159 7.50 6.60 17.47; H160 7.54 8.70 17.52"}, "run_times": ["relaxations with the learned potential PET-MAD and D3(BJ) (144 atoms): 34 s on 8 vCPUs (AMD EPYC).", "r²SCAN+rVV10 relaxation in our DFT code, with the learned potential PET-MAD choosing the steps, 15 runs (144 to 160 atoms): 44 to 432 s each on 16 vCPUs (AMD EPYC, Intel Xeon).", "r²SCAN+rVV10 single point in our DFT code, with a search for lower electronic states, 15 runs (144 to 160 atoms): 110 to 646 s each on 16 vCPUs (AMD EPYC, AMD EPYC 9755, Intel Xeon).", "search for the step's paths with the learned potential PET-MAD and D3(BJ), 2 runs (160 atoms): 9,412 to 16,391 s each on 16 vCPUs (AMD EPYC).", "r²SCAN+rVV10 relaxation of a molecule in our DFT code, with the learned potential PET-MAD choosing the steps (16 atoms): 19 s on 8 vCPUs (AMD EPYC).", "r²SCAN+rVV10 single point of a molecule in our DFT code, with a search for lower electronic states (16 atoms): 26 s on 8 vCPUs (AMD EPYC).", "r²SCAN+rVV10 search for saddles and their ends in our DFT code, with the learned potential PET-MAD choosing the steps, 2 runs (160 atoms): 3,098 to 4,970 s each on 16 vCPUs (Intel Xeon).", "search for the lowest product with the learned potential PET-MAD and D3(BJ) (160 atoms): 551 s on 16 vCPUs (AMD EPYC).", "rev-vdW-DF2 single point of a molecule in our DFT code, with a search for lower electronic states (16 atoms): 16 s on 8 vCPUs (AMD EPYC).", "RPBE single point of a molecule in our DFT code, with a search for lower electronic states (16 atoms): 11 s on 8 vCPUs (AMD EPYC).", "HSE06-D3(BJ) single point of a molecule in our DFT code, with a search for lower electronic states (16 atoms): 23 s on 8 vCPUs (AMD EPYC).", "rev-vdW-DF2 single point in our DFT code, with a search for lower electronic states, 4 runs (144 to 160 atoms): 59 to 121 s each on 16 vCPUs (AMD EPYC, Intel Xeon).", "RPBE single point in our DFT code, with a search for lower electronic states, 4 runs (144 to 160 atoms): 51 to 101 s each on 16 vCPUs (AMD EPYC, Intel Xeon).", "HSE06-D3(BJ) single point in our DFT code, with a search for lower electronic states (144 atoms): 22 s on one H200.", "HSE06-D3(BJ) single point in our DFT code, with a search for lower electronic states (160 atoms): 586 s on 16 vCPUs (AMD EPYC).", "r²SCAN+rVV10 force constants by finite differences in our DFT code, 4 runs (144 to 160 atoms): 368 to 2,677 s each on 16 vCPUs (AMD EPYC, Intel Xeon).", "r²SCAN+rVV10 force constants by finite differences in our DFT code (16 atoms): 229 s on 8 vCPUs (AMD EPYC).", "HSE06-D3(BJ) single point in our DFT code, with a search for lower electronic states, 2 runs (160 atoms): 26 to 27 s each on one H100."]}